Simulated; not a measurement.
{"formula": "Zr6Co5Ir", "space_group": "Cmmm", "property": "magnetic ground state among collinear orders", "method": {"name": "r²SCAN", "program": "dft", "known_error": "On metals of V to Ni other than oxides and halides in our tests, it told rightly whether a magnet has a net moment or is an antiferromagnet in 82 of 96, made strong magnets' net moments 14% too large on average, and gave moments to 13 of 22 that have no magnetic order. Its competing phases and elements may have used any of our builds. Put on one zero, their energies agreed within 0.13 meV per atom in nine of ten, but about one magnetic run in fifty ended in another state."}, "notes": ["The moments are spins alone, and a site's is that within a sphere whose radius is about 0.4 of its atom's shortest bond.", "A label such as Zr1 counts that element's sites, in the structure's order.", "The values with spin–orbit coupling rest on a further run, with no atom moved and the spins started along c. All the others leave it out.", "The polarisation is averaged over about 0.1 eV.", "Moments that are too large can reverse the polarisation's sign, as they do in iron.", "In our tests r²SCAN made most magnetic metals' net moments too large, a few by over half. A weak moment can be several times too large, and even a large one may not be real."], "caution": "Some of these results are doubtful; see the notes after them.", "values": {"magnetic_order": "ferromagnetic", "kind_of_order_is_decided_in_this_method": true, "net_moment_μB_per_formula_unit": 5.88, "magnetisation_T": 0.34, "site_moments_μB": {"Zr1": -0.12, "Zr2": -0.14, "Co1": 1.58, "Co2": 1.54, "Co3": 1.59, "Ir": 0.2}, "spin_polarisation_at_fermi_level_percent": 55, "with_spin_orbit": {"sizes_of_spin_moments_μB": {"Zr": 0.15, "Co": 1.56, "Ir": 0.2}, "net_spin_moment_μB_per_formula_unit": 5.75}, "without_it_on_the_same_k_points": {"sizes_of_spin_moments_μB": {"Zr": 0.15, "Co": 1.57, "Ir": 0.2}, "net_spin_moment_μB_per_formula_unit": 5.75}, "list_of_orders": [{"order": "parallel spins", "energy_meV_per_magnetic_atom": 0}, {"order": "spins opposed in none of the Co1–Co2 pairs at 3.21 Å, none of the Co3–Co3 pairs at 3.22 Å and half of the Co2–Co3 pairs at 3.23 Å", "energy_meV_per_magnetic_atom": 25}, {"order": "spins opposed in all of the Co1–Co2 pairs at 3.21 Å, none of the Co3–Co3 pairs at 3.22 Å and none of the Co2–Co3 pairs at 3.23 Å", "energy_meV_per_magnetic_atom": 40}]}, "structure": {"cell": {"a": 4.559, "b": 13.694, "c": 6.459}, "sites": [["Zr", "4k", 0, 0, 0.2457], ["Zr", "8n", 0, 0.3315, 0.2483], ["Co", "2b", 0.5, 0, 0], ["Co", "4i", 0, 0.1651, 0], ["Co", "4j", 0, 0.1668, 0.5], ["Ir", "2c", 0.5, 0, 0.5]], "relaxed_in": "r²SCAN", "starting_structure": "a calculated one from the Alexandria database"}, "ground_state": {"method": "r²SCAN", "program": "dft", "energy_above_hull_meV_per_atom": 0}, "notes_on_the_results": {"notes": ["By their coarse meshes of k-points, the list's energies can be several meV off.", "This is the lowest state found from 27 collinear starts. The list's distances and energies, per Co, are from rougher runs with fewer k-points, on the structure relaxed from parallel spins. With the two compared states relaxed and with the full k-points, the best other state lies 19.2 meV per Co higher. The list leaves out further states, from +50 up."]}}